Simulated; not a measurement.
{"formula": "Sc2HfN2", "space_group": "R-3m", "property": "Bader charges", "method": {"name": "r²SCAN, with Bader's analysis of an all-electron density by linearised augmented plane waves (LAPW), on the structure that was relaxed by PAW", "program": "The DFT code, after a first analysis in the DFT code", "known_error": "LAPW is used since a first analysis by PAW showed a very flat density between the atoms. There a small change of the density can create, remove or multiply the electrons outside the atoms, and the DFT code warns that even a small error or strain can change an atom's charge by over 1 e. We give no figure for LAPW's own error, and these values are for one functional, one volume and one k-mesh, and for its default basis. A larger basis can still change or remove a faint maximum."}, "notes": ["A Bader charge is not an oxidation state: in a salt it's usually smaller, and in an alloy it also counts how the atoms share the space.", "Our own script averages the atoms' charges, and gives any maximum of the density on a bond between two like atoms of a non-metal or metalloid to those atoms.", "Electrons between the atoms, as in an electride, count as an atom's unless the density has a maximum there.", "The values leave out spin–orbit coupling."], "caution": "The crystal's structure or ground state is in some doubt; see the notes after the results.", "values": {"mean_charges_e": {"Sc": 1.08, "Hf": 2.06, "N": -2.02}, "mean_basin_volumes_Å3": {"Sc": 15.6, "Hf": 11.2, "N": 13.4}, "electrons_outside_the_atoms_per_formula_unit": 0.18}, "structure": {"cell": {"a": 3.211, "c": 23.782}, "sites": [["Sc", "6c", 0, 0, 0.2274], ["Hf", "3a", 0, 0, 0], ["N", "6c", 0, 0, 0.3877]], "relaxed_in": "r²SCAN", "starting_structure": "a calculated one from the Alexandria database"}, "ground_state": {"method": "r²SCAN", "program": "dft", "energy_above_hull_meV_per_atom": 81, "magnetic_order": "antiferromagnetic"}, "notes_on_the_results": {"notes": ["The density has maxima away from the nuclei, whose 0.18 electrons per formula unit belong to no atom.", "Those maxima are faint: on the way to a nearby nucleus the density falls by at most 0.38%. The charges of a formula unit's atoms add up to the electrons outside the atoms, and so depend on them too.", "No other run in this record confirms LAPW's figures.", "The LAPW run was spin-polarised, and its cell of 5 atoms ended with an absolute magnetisation of 1.14 μB, for the first analysis's 1.14. Its warning lost_moment compares with the moments that it began with.", "The basins leave out 2% of the cell, where the density is under 0.001 electrons per bohr³ or belongs to no atom.", "The remaining notes are on the crystal's structure and ground state.", "Only some starts reach its moments, and DFT often gives such a metal moments that the real one lacks, so this one's may not be real."]}, "run_times": {"this_property": ["r²SCAN single point with Bader charges (5 atoms, 1,350 k-points, spin-polarised): 89 s on 4 vCPUs (AMD EPYC).", "r²SCAN all-electron LAPW single point with Bader charges (5 atoms, 1,350 k-points, spin-polarised): 25 min on 4 vCPUs (Intel Xeon).", "Together these used 1.7 vCPU-hours."]}}